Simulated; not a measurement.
{"material": "amorphous SiO₂/largely crystalline HfO₂ with an oxide layer of 50% Ta and 50% Zr, at 10.9×10¹⁴ cations/cm²", "family": "thinner and thicker dipole layers between amorphous silica and largely crystalline hafnia", "design": {"dopant": "Ta", "codopant": "Zr", "share": 50, "cations": 12}, "added_cations_1e14_per_cm2": {"Ta": 5.44, "Zr": 5.44}, "method": "Learned potentials made this structure. NEP89 quenched the two films, and PET-MAD relaxed them, and then, with every mass set to 25 u, melted the middle of the stack at 5000 K, held it at 3200 K for 4.5 ps, cooled it to 1400 K in 9 ps and then to 100 K, and relaxed it. r²SCAN at 500 eV (PAW, Γ point, dipole correction) then relaxed it for up to 12 steps, towards 0.12 eV/Å. Atoms tagged 0 stayed where the potentials put them, and those tagged 2 moved as one body. The undoped stacks' and crystalline oxides' values were calculated beforehand in the DFT code, with the same PAW files. A threshold shift is the vacuum step of a blank, which is the same stack with a layer of HfO₂, less this stack's. The blank's layer has as many cations as this one. What HSE06 adds to the blank is taken from a blank with eight. No cell was tested for whether bonds still join the silica to the hafnia.", "check_against_measurements": "At this dose the method failed its check. With La, Al and Y, mean shifts from the blank were 0.37 V off, where predicting no shift gives 0.29, though the three came out in the measured order. From the stack with no layer, which wasn't the check's zero, they were 0.20 V off. The measured values were interpolated or scaled from other doses, and the other elements and quantities are unchecked at this one. Measured with Ta alone, in other stacks: about +0.1 V from a cap of unknown dose (Sato et al., VLSI Symposium 2008). No measured shift was compared for Zr.", "limits": "There is no silicon channel, gate metal or fixed charge, and the layer was put at the interface by hand. The potentials have no explicit long-range electrostatics. PET-MAD's energies favour large dipoles more than r²SCAN's do, so it probably exaggerates differences between layers. The slab's free faces can set its gap. The melt's height is fixed by an assumed volume for each oxide, which the added thickness mostly repeats.", "note": "This is one small glass. Its step scatters from glass to glass by 0.6 to 1.2 V, depending on the layer, so only the mean of many is a prediction. A state's shares are as the DFT code divides it among the atoms, and another division would give other shares.", "zero_of_the_shifts": "The blank only adds HfO₂ to HfO₂, which should shift nothing, yet its vacuum step lies 0.41 ± 0.05 V from that of the stack with no layer, for an unknown cause. So the zero of these shifts is unsure by about that much, and those from the blank were mostly more negative than the measured ones. This layer's mean shift is negative from the blank and positive from the stack with no layer, so the calculation doesn't show which way it moves a threshold.", "threshold_shift_of_all_cells_V": {"mean": -0.177, "standard_error": 0.065, "cells": 128, "mean_from_the_stack_with_no_layer": 0.232}, "r2SCAN": {"vacuum_step_hafnia_less_silica_eV": -1.178, "slab_gap_eV": 3.648, "highest_filled_state_shares": {"O": 0.96, "Si": 0.0, "Hf": 0.04, "Zr": 0.0, "Ta": 0.0}, "lowest_empty_state_shares": {"O": 0.35, "Si": 0.0, "Hf": 0.03, "Zr": 0.12, "Ta": 0.5}, "threshold_shift_V": -0.682, "largest_force_left_eV_per_angstrom": 0.092, "dopants": {"Ta": {"effective_coordination_number": 5.19, "oxygen_bond_angstrom": 1.949, "share_of_its_oxygens_on_Si": 0.04, "share_of_its_oxygens_on_Hf": 0.52}, "Zr": {"effective_coordination_number": 5.53, "oxygen_bond_angstrom": 2.084, "share_of_its_oxygens_on_Si": 0.04, "share_of_its_oxygens_on_Hf": 0.58}}, "Si_O_Si_bridges": 47, "oxygens_on_one_Si": 2, "O_O_bonds": 0}, "structure_from_the_learned_potentials": {"cell_angstrom": [10.5, 10.5, 31.0], "elements": "O Si O O O O Si O O O Si O O Si O O Si Si Si O O Si O O O Si Si O Si O O O Si O O Si Si O O Si O Si O Si O O O O Si Si O O Si O O Si O O Si O O O O O O O Si O O O Si O O O Hf O O O O O Hf O O Hf O O Hf O O O Hf O O O Hf O O O Hf O Hf O O O O O O O O O O O Hf O O Hf Hf Hf O O Hf O O Hf Hf Hf Hf Hf Hf Hf O O O Hf Hf Hf O O O O O O Hf O O O Zr Zr Ta O O O Ta O Ta O O O O O O O Ta O Ta O Ta O O O O O Zr Zr O O O Zr O O O O Zr", "tags": "010010001011001101110100101100110100100110001000000100100001011101101111112212221112112212212112212111222112122222112122222121222111111121111212111111111111111111111111111111111111111", "positions_angstrom": [[7.891, 5.193, 6.387], [9.326, 1.806, 10.446], [6.822, 0.282, 8.117], [1.609, 0.13, 8.068], [1.904, 1.605, 10.34], [0.536, 1.276, 5.946], [8.693, 3.921, 7.051], [8.406, 7.182, 8.088], [3.549, 9.154, 12.017], [0.491, 7.145, 7.981], [8.807, 4.692, 10.166], [7.803, 1.696, 9.934], [2.058, 3.404, 5.437], [9.74, 7.282, 9.027], [9.656, 6.104, 10.166], [7.05, 8.884, 9.958], [4.563, 2.6, 8.326], [2.436, 8.155, 11.406], [2.118, 5.147, 11.5], [7.3, 5.014, 10.695], [5.439, 8.671, 7.82], [9.972, 9.393, 11.21], [3.94, 5.146, 5.299], [1.858, 6.798, 5.708], [2.415, 5.331, 9.9], [4.308, 0.776, 5.997], [6.007, 5.87, 11.21], [0.983, 8.895, 11.618], [6.03, 9.64, 8.971], [7.02, 7.79, 5.914], [8.16, 2.504, 16.544], [4.019, 1.24, 11.937], [7.302, 1.797, 8.383], [9.827, 8.748, 9.72], [4.41, 7.724, 5.553], [0.564, 7.515, 6.384], [7.1, 8.733, 11.574], [9.622, 7.086, 5.757], [4.414, 2.258, 5.248], [3.184, 2.336, 11.057], [9.808, 0.535, 11.361], [1.221, 1.483, 8.87], [6.127, 2.892, 8.424], [3.434, 6.524, 6.034], [5.298, 5.102, 12.475], [3.928, 3.719, 7.371], [5.436, 10.142, 5.64], [4.317, 1.161, 7.589], [8.194, 6.815, 6.508], [3.628, 3.622, 5.782], [8.135, 2.38, 7.099], [2.566, 6.664, 12.151], [0.884, 2.815, 6.366], [3.536, 6.479, 7.644], [10.137, 1.548, 9.077], [1.424, 10.497, 6.446], [8.848, 4.271, 8.612], [2.868, 0.084, 5.709], [5.616, 8.594, 6.204], [9.442, 3.372, 10.953], [0.703, 9.109, 6.127], [6.539, 7.251, 11.887], [2.812, 3.689, 11.879], [4.861, 10.248, 9.933], [10.112, 3.799, 6.278], [4.081, 2.791, 9.82], [3.466, 6.444, 9.272], [1.507, 2.741, 7.883], [4.928, 6.146, 9.999], [6.078, 9.859, 12.205], [4.627, 10.269, 11.55], [2.856, 7.856, 9.853], [10.478, 3.37, 21.148], [8.403, 3.885, 20.0], [10.093, 0.588, 24.222], [8.345, 9.972, 23.935], [1.408, 5.685, 20.002], [6.593, 9.65, 25.747], [8.344, 7.248, 23.743], [8.34, 1.998, 23.736], [3.149, 4.607, 20.465], [9.23, 4.905, 17.715], [9.691, 2.145, 18.449], [4.842, 8.502, 25.324], [10.07, 6.174, 22.12], [7.985, 6.528, 19.914], [1.342, 8.504, 25.328], [1.341, 4.725, 23.938], [4.909, 8.936, 20.058], [4.842, 9.973, 23.933], [8.342, 3.249, 25.322], [6.629, 3.431, 21.832], [8.343, 4.723, 23.936], [8.563, 9.277, 20.088], [5.091, 6.076, 17.709], [3.093, 1.957, 25.691], [3.097, 7.208, 25.7], [7.379, 0.336, 18.223], [6.592, 5.837, 24.227], [3.166, 0.748, 22.015], [8.317, 7.094, 17.762], [10.019, 1.101, 22.166], [4.84, 4.724, 23.936], [6.589, 7.209, 25.695], [6.591, 1.957, 25.689], [3.107, 5.966, 22.046], [3.089, 8.479, 21.825], [4.838, 7.249, 23.74], [6.712, 8.599, 21.72], [4.84, 1.998, 23.736], [10.089, 1.956, 25.694], [1.342, 9.974, 23.935], [3.092, 0.588, 24.221], [1.339, 7.251, 23.745], [10.123, 7.693, 18.733], [8.601, 2.544, 21.685], [8.344, 8.501, 25.326], [1.367, 1.948, 21.594], [3.091, 9.65, 25.748], [1.339, 2.001, 23.738], [4.841, 3.249, 25.321], [10.094, 9.648, 25.751], [10.09, 7.206, 25.704], [1.376, 7.141, 21.603], [10.092, 5.839, 24.229], [10.486, 3.813, 19.099], [1.34, 3.251, 25.324], [6.594, 0.586, 24.22], [3.091, 5.839, 24.228], [8.475, 7.528, 21.589], [1.736, 8.354, 19.713], [3.088, 3.289, 21.936], [6.314, 0.679, 22.098], [6.671, 4.97, 20.397], [4.916, 7.519, 21.581], [4.942, 2.186, 21.696], [6.591, 4.397, 25.749], [4.82, 6.028, 20.041], [6.526, 4.614, 18.298], [10.376, 8.581, 21.572], [2.031, 2.925, 19.6], [10.091, 4.396, 25.752], [3.157, 9.943, 20.365], [3.09, 4.397, 25.751], [3.329, 6.97, 17.808], [2.841, 0.395, 18.421], [8.952, 0.509, 17.061], [0.571, 5.892, 14.05], [8.458, 4.4, 15.955], [0.593, 7.042, 16.262], [2.005, 9.662, 15.856], [6.41, 7.494, 17.923], [5.258, 4.676, 14.357], [3.239, 1.882, 16.657], [1.639, 0.674, 16.798], [4.816, 3.43, 19.989], [6.919, 3.996, 14.753], [7.907, 6.184, 16.001], [1.294, 4.69, 17.596], [10.315, 0.358, 15.549], [0.693, 5.071, 12.23], [3.756, 4.096, 17.739], [4.021, 2.15, 18.464], [4.734, 0.954, 19.988], [2.449, 3.771, 16.247], [8.648, 8.88, 12.046], [10.472, 9.356, 19.767], [0.238, 10.327, 18.014], [10.465, 7.759, 13.814], [4.007, 3.463, 14.858], [1.056, 2.491, 16.118], [5.645, 2.081, 17.721], [6.654, 10.16, 20.295], [1.442, 6.734, 18.071], [9.782, 4.514, 14.712], [8.839, 8.868, 16.638], [1.166, 0.257, 20.432], [7.473, 2.604, 18.512], [6.596, 6.132, 22.09], [2.143, 5.141, 14.982], [5.045, 5.943, 15.664], [7.736, 1.492, 20.273], [0.054, 8.79, 15.451]]}, "structure_after_r2SCAN": {"cell_angstrom": [10.5, 10.5, 31.0], "elements": "O Si O O O O Si O O O Si O O Si O O Si Si Si O O Si O O O Si Si O Si O O O Si O O Si Si O O Si O Si O Si O O O O Si Si O O Si O O Si O O Si O O O O O O O Si O O O Si O O O Hf O O O O O Hf O O Hf O O Hf O O O Hf O O O Hf O O O Hf O Hf O O O O O O O O O O O Hf O O Hf Hf Hf O O Hf O O Hf Hf Hf Hf Hf Hf Hf O O O Hf Hf Hf O O O O O O Hf O O O Zr Zr Ta O O O Ta O Ta O O O O O O O Ta O Ta O Ta O O O O O Zr Zr O O O Zr O O O O Zr", "tags": "010010001011001101110100101100110100100110001000000100100001011101101111112212221112112212212112212111222112122222112122222121222111111121111212111111111111111111111111111111111111111", "positions_angstrom": [[7.891, 5.193, 6.387], [9.324, 1.795, 10.447], [6.822, 0.282, 8.117], [1.609, 0.13, 8.068], [1.896, 1.609, 10.343], [0.536, 1.276, 5.946], [8.693, 3.921, 7.051], [8.406, 7.182, 8.088], [3.527, 9.116, 12.011], [0.491, 7.145, 7.981], [8.822, 4.691, 10.161], [7.802, 1.686, 9.93], [2.058, 3.404, 5.437], [9.74, 7.282, 9.027], [9.674, 6.102, 10.158], [7.049, 8.884, 9.959], [4.563, 2.6, 8.326], [2.415, 8.108, 11.41], [2.161, 5.105, 11.463], [7.312, 5.022, 10.66], [5.439, 8.671, 7.82], [9.962, 9.374, 11.22], [3.94, 5.146, 5.299], [1.858, 6.798, 5.708], [2.455, 5.285, 9.866], [4.308, 0.776, 5.997], [6.009, 5.853, 11.172], [0.96, 8.847, 11.659], [6.03, 9.64, 8.971], [7.02, 7.79, 5.914], [8.084, 2.065, 16.334], [4.014, 1.2, 11.936], [7.302, 1.797, 8.383], [9.826, 8.744, 9.725], [4.41, 7.724, 5.553], [0.564, 7.515, 6.384], [7.084, 8.712, 11.573], [9.622, 7.086, 5.757], [4.414, 2.258, 5.248], [3.194, 2.304, 11.057], [9.809, 0.518, 11.353], [1.221, 1.483, 8.87], [6.127, 2.892, 8.424], [3.434, 6.524, 6.034], [5.297, 5.01, 12.372], [3.928, 3.719, 7.371], [5.436, 10.142, 5.64], [4.317, 1.161, 7.589], [8.194, 6.815, 6.508], [3.628, 3.622, 5.782], [8.135, 2.38, 7.099], [2.571, 6.611, 12.118], [0.884, 2.815, 6.366], [3.536, 6.479, 7.644], [10.136, 1.548, 9.076], [1.424, 10.497, 6.446], [8.848, 4.271, 8.612], [2.868, 0.084, 5.709], [5.616, 8.594, 6.204], [9.421, 3.359, 10.951], [0.703, 9.109, 6.127], [6.526, 7.227, 11.875], [2.882, 3.668, 11.877], [4.846, 10.216, 9.933], [10.112, 3.799, 6.278], [4.088, 2.753, 9.82], [3.47, 6.435, 9.263], [1.507, 2.741, 7.883], [4.948, 6.166, 9.959], [6.058, 9.828, 12.21], [4.61, 10.227, 11.549], [2.822, 7.83, 9.848], [10.423, 2.877, 20.938], [8.356, 3.414, 19.801], [10.042, 0.104, 24.003], [8.295, 9.488, 23.716], [1.351, 5.201, 19.781], [6.543, 9.166, 25.528], [8.294, 6.764, 23.524], [8.29, 1.514, 23.517], [3.103, 4.122, 20.252], [9.177, 4.444, 17.514], [9.624, 1.698, 18.229], [4.792, 8.018, 25.106], [10.024, 5.696, 21.9], [7.947, 6.055, 19.713], [1.291, 8.02, 25.109], [1.291, 4.242, 23.719], [4.869, 8.464, 19.856], [4.792, 9.489, 23.714], [8.291, 2.765, 25.103], [6.586, 2.962, 21.644], [8.292, 4.239, 23.717], [8.521, 8.788, 19.853], [5.048, 5.634, 17.553], [3.043, 1.473, 25.473], [3.046, 6.724, 25.481], [7.367, -0.132, 17.994], [6.542, 5.353, 24.008], [3.123, 0.269, 21.803], [8.263, 6.664, 17.565], [9.958, 0.608, 21.938], [4.79, 4.241, 23.718], [6.539, 6.725, 25.476], [6.541, 1.473, 25.471], [3.052, 5.484, 21.822], [3.041, 7.998, 21.601], [4.788, 6.766, 23.521], [6.675, 8.132, 21.506], [4.79, 1.515, 23.517], [10.038, 1.472, 25.476], [1.291, 9.49, 23.716], [3.041, 0.104, 24.002], [1.288, 6.768, 23.527], [10.091, 7.225, 18.49], [8.542, 2.045, 21.47], [8.293, 8.018, 25.107], [1.317, 1.466, 21.378], [3.04, 9.166, 25.529], [1.288, 1.517, 23.519], [4.79, 2.765, 25.103], [10.044, 9.164, 25.532], [10.039, 6.722, 25.485], [1.323, 6.657, 21.388], [10.041, 5.355, 24.011], [10.441, 3.354, 18.896], [1.29, 2.768, 25.105], [6.544, 0.102, 24.001], [3.04, 5.356, 24.01], [8.438, 7.066, 21.377], [1.688, 7.886, 19.487], [3.044, 2.81, 21.72], [6.29, 0.205, 21.879], [6.64, 4.495, 20.21], [4.879, 7.051, 21.372], [4.906, 1.707, 21.486], [6.541, 3.914, 25.531], [4.784, 5.554, 19.834], [6.484, 4.158, 18.086], [10.331, 8.1, 21.337], [1.988, 2.447, 19.396], [10.041, 3.913, 25.533], [3.111, 9.465, 20.157], [3.04, 3.914, 25.533], [3.277, 6.501, 17.647], [2.797, -0.062, 18.206], [8.908, 0.105, 16.829], [0.46, 5.487, 14.012], [8.375, 3.966, 15.762], [0.598, 6.599, 16.009], [1.976, 9.196, 15.635], [6.363, 7.054, 17.754], [5.187, 4.33, 14.176], [3.22, 1.417, 16.437], [1.612, 0.207, 16.571], [4.78, 2.96, 19.789], [6.84, 3.621, 14.551], [7.889, 5.777, 15.801], [1.241, 4.222, 17.377], [10.29, -0.079, 15.336], [0.713, 4.938, 12.112], [3.707, 3.631, 17.553], [3.971, 1.674, 18.259], [4.674, 0.48, 19.781], [2.428, 3.306, 16.032], [8.629, 8.881, 12.051], [10.436, 8.888, 19.532], [0.199, 9.886, 17.798], [10.28, 7.322, 13.642], [3.981, 3.052, 14.668], [1.031, 2.028, 15.907], [5.599, 1.603, 17.529], [6.617, 9.677, 20.066], [1.394, 6.252, 17.857], [9.715, 4.011, 14.531], [8.806, 8.427, 16.44], [1.131, -0.225, 20.225], [7.415, 2.157, 18.302], [6.546, 5.663, 21.877], [2.11, 4.7, 14.793], [5.005, 5.549, 15.513], [7.642, 1.038, 20.04], [-0.013, 8.368, 15.24]]}, "run_times": ["melt and quench of 2 cells with the learned potential PET-MAD, 64 runs (183 atoms): 2,191 to 5,471 s each on 4 vCPUs (AMD EPYC, Intel Xeon).", "r²SCAN relaxation, 128 runs (183 atoms): 156 to 1,100 s each on 16 vCPUs (AMD EPYC, Intel Xeon).", "HSE06 single point, 4 runs (183 atoms): 549 to 808 s each on 16 vCPUs (AMD EPYC)."]}